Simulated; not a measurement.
{"formula": "Sr3CaHf4O12", "space_group": "Pm", "property": "point defect", "of": {"defect": "La on Ca's site"}, "method": {"name": "r²SCAN supercell at one k-point, searched from several starting structures in PBEsol, corrected for its size, and set against HSE06's band edges", "program": "VASP 6.6.1, with our DFT code for the band edges and the permittivity, and pydefect 0.10.1 for the correction"}, "notes": ["Charges from +1 to −1 were calculated, in a supercell of 80 atoms whose images lie 11.4 Å apart. There, at one mean-value k-point, away from Γ, VASP relaxed ten defect structures with PBEsol, and then, with r²SCAN, the best at each charge that the defect held. A relaxation stops, often at its first step in the second functional, once it is predicted to gain under 4 meV more in the first or 8 meV in the second, and that gain is counted. One that runs out of steps may have up to 50 meV left. The size correction (after Kumagai and Oba) uses a static permittivity of 26 to 33 by axis.", "The remaining notes are on the crystal's structure and ground state.", "The gap in r²SCAN is typically 20 to 30% too narrow, by our tests."], "caution": "Some of these results are doubtful; see the notes after them.", "values": {"host_band_gap_eV": 5.91, "stable_charges": [1, 0], "further_charges_may_be_stable": true, "transition_levels": [{"charges": "+1/0", "above_valence_band_eV": null, "below_conduction_band_eV": null}], "formation_energy_with_fermi_level_at_valence_band_top_eV": {"+1": -4.94, "0": null}, "formation_energy_with_fermi_level_in_mid_gap_eV": -1.99, "growth_for_these_energies": {"favours_the_defect": "most", "chemical_potentials_from_elements_at_0_K_eV": {"La": -0.48, "Ca": -0.53}, "in_equilibrium_with": ["the phases into which the crystal would decompose, in its place", "solid CaHfO₃ from the Materials Project", "solid CaO from the Materials Project", "solid Hf₆O (structure by analogy)", "solid La₂Hf₂O₇ from the Materials Project"]}, "unpaired_electrons": {"+1": 0, "0": 1}}, "structure": {"cell": {"a": 5.718, "b": 8.121, "c": 5.782, "beta": 90.16}, "sites": [["Sr", "1a", 0, 0, 0], ["Sr", "1a", 0.4846, 0, 0.507], ["Sr", "1b", 0.4981, 0.5, 0.4436], ["Ca", "1b", 0.9856, 0.5, 0.9306], ["Hf", "2c", 0.4928, 0.2525, 0.9738], ["Hf", "2c", 0.9938, 0.2519, 0.4712], ["O", "1a", 0.5635, 0, 0.9655], ["O", "1a", 0.9202, 0, 0.4485], ["O", "1b", 0.0655, 0.5, 0.5124], ["O", "1b", 0.3994, 0.5, 0.9856], ["O", "2c", 0.2092, 0.2093, 0.757], ["O", "2c", 0.2846, 0.2158, 0.2631], ["O", "2c", 0.7085, 0.2872, 0.6882], ["O", "2c", 0.7877, 0.3009, 0.1794]], "relaxed_in": "r²SCAN", "starting_structure": "a calculated one from the Materials Project"}, "ground_state": {"method": "r²SCAN", "program": "our DFT code", "energy_above_hull_meV_per_atom": 8, "magnetic_order": "none"}, "notes_on_the_results": {"notes": ["Aligned by the mean electrostatic potential, HSE06's valence-band top lies 0.75 eV below r²SCAN's, and its conduction-band bottom 0.29 eV above r²SCAN's, whose gap is 4.87 eV with the supercell's settings. These values leave out spin–orbit coupling, which narrows the ground state's gap by 0.09 eV. Unless it is said below, a deep level stays put while those edges move, so its depth changes by that edge's shift.", "It isn't known whether the defect can turn negative.", "At a charge of +1, it has 8 O at 2.43 to 2.80 Å, where Ca had 8 O at 2.39 to 2.87 Å. At a charge of 0 the defect has the localised electron. 82% of its orbital is on one La. The La's 12 bonds to O, of 2.43 to 3.36 Å, change by between −0.02 and +0.12 Å.", "These energies put the crystal 8 meV per atom above its competing phases of other formulas, which is within the functional's error, so it is taken as level with them, which narrows the chemical potentials' range or fixes them.", "The following capture's numbers are only for information, and aren't settled, since the energy of one of its two charges isn't. At a charge of 0 the defect can capture a hole from the valence-band top, which frees 5.32 eV. The atoms then move, by 1.5 amu^½ Å in mass-weighted distance, and give 0.88 eV to phonons, so the emission peaks at 4.44 eV. Of that relaxation, 0.40 eV is the correction for the cell's size, mostly for the ions' polarisation beyond it. The motion and its forces are only those within the cell. By the forces that set off that motion, the phonons' mean energy is 56 meV, and so the Huang–Rhys factor is 16. That makes the band 0.52 eV wide at half its height in the cold, and 0.59 eV at 300 K. The two states' parabolas cross 5.6 eV up, which is the classical barrier to capture without light. Any error in HSE06's gap passes into these energies.", "Where La has a partly filled d or f shell, its levels are less sure, since r²SCAN misplaces such a shell. At a charge of −1 the extra electrons spread widely from each of the search's usual starting structures that settled in PBEsol, whose conduction band lies too low. So four distorted starting structures were relaxed again at a k-point where that band lies 0.17 eV higher. The lowest structure that kept those electrons localised gave no such state back at the usual k-point, with its atoms held. A DX centre isn't ruled out.", "At a charge of 0 the electron settles on La, whose empty 4f levels r²SCAN puts too low, so that charge's energy and levels aren't settled.", "These numbers aren't settled, and are only for information. With the Fermi level at the valence-band top, the formation energy came out at 0.38 eV at a charge of 0. A localised carrier's energy is from an orbital of the distorted cell without it, and moves with its band edge from r²SCAN to HSE06. Counted from the valence-band top, the runs put the level (+1/0) at 5.32 eV.", "O₂ is taken as no richer than at 1000 K and 1 bar, and all else is at 0 K. With the Fermi level less than 4.94 eV above the valence-band top its energy is below zero, so it would form until it had pushed the Fermi level back.", "Only the nearest neighbours are listed, so longer bonds may be left out. HSE06 often makes so wide a gap too narrow, by a few tenths of an eV or, in the widest, by over 2 eV, so levels may lie further from one edge or both than is given, and one just inside the true gap may be missed. The edges' error also passes into the formation energies of charged states, and of those with a shallow or localised carrier."], "on_the_method": {"known_error": "Twenty donors' levels were 0.15 eV from measured ones on average, but the seven deeper than 0.1 eV were 0.4 off and the worst 1.4; formation energies were 0.5 eV off for Schottky and Frenkel pairs, nearly all in halides, and a like calculation of neutral oxygen vacancies was 0.8 eV off."}}, "run_times": {"this_property": ["Our DFT code, r²SCAN single point (20 atoms, 36 k-points): 29 s on 4 vCPUs (Intel Xeon).", "Our DFT code, HSE06 single point with band energies (20 atoms, 24 k-points, bands at 1 k-point): 89 s on 16 vCPUs (Intel Xeon).", "Our DFT code, r²SCAN single point with band energies (20 atoms, 64 k-points, bands at 4 k-points): 43 s on 4 vCPUs (Intel Xeon).", "Our DFT code, r²SCAN DFPT Γ-point phonons, permittivity and Born charges with their ground state (20 atoms, 36 k-points, further k-points of its own for the field's response): 1.8 min on 16 vCPUs (Intel Xeon).", "pydefect, finite-size charge corrections, 17 runs: 1 to 4 s each on 4 vCPUs (AMD EPYC), summing to 34 s.", "Its runs, timed or not, include those on the perfect crystal, and any on an element, but not those behind its hull of competing phases."]}}